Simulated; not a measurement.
{"formula": "Nb2PdGa", "space_group": "P4/mmm", "property": "optical response and colour of a metal", "method": {"name": "r²SCAN", "program": "dft", "known_error": "In our tests on 21 metals, its reflectance near 633 nm missed the measured one by 4 percentage points in the median, but by 19 to 28 in copper, TiN and AuAl₂, and in an earlier test by 38 in VN."}, "notes": ["The spectrum is that of independent particles, without local fields or spin–orbit coupling. The free electrons' damping isn't calculated, but taken as 0.1 eV. The transitions between bands are smeared by 0.1 eV, and their lifetimes, which would smooth peaks and dips, are left out.", "A reflectance is a flat surface's at normal incidence, and the colour is that of its mirror reflection in daylight. They and ε are means over polarisations. The film is free-standing and has that mean ε, and the sunlight is AM1.5G. The sphere is far smaller than the wavelength, and a value for a range is a mean over photon energy.", "The lowest plasmon is taken as the first energy at which ε₁ rises through zero with an ε₂ under 2, or under 5 if that zero is sharp. The strongest peak of energy loss can lie far higher. Over 8 eV ε₁ often grazes zero, so the plasmon can be many eV wide, and another zero could have counted. Its energy hasn't been tested against measurement."], "structure": {"cell": {"a": 3.852, "c": 4.358}, "sites": [["Nb", "2e", 0, 0.5, 0.5], ["Pd", "1a", 0, 0, 0], ["Ga", "1c", 0.5, 0.5, 0]], "relaxed_in": "r²SCAN", "starting_structure": "a calculated one from the Alexandria database"}, "values": {"unscreened_plasma_energy_of_free_electrons_eV": 5.97, "least_unscreened_plasma_energy_over_polarisations_eV": 4.74, "polarisation_of_plasmon_and_onset": "across c", "lowest_plasmon_eV": 16.65, "interband_onset_eV": null, "reflectance_percent": {"450 nm": 54, "550 nm": 56, "633 nm": 64, "650 nm": 65}, "permittivity_at_633_nm": {"ε1": -8.8, "ε2": 19}, "interband_ε2": {"0.5 eV": 93, "0.75 eV": 59, "1 eV": 42, "1.25 eV": 33, "1.5 eV": 26, "2 eV": 18, "3 eV": 14, "5 eV": 9.4}, "plasmonic_quality_−ε1/ε2_at_633_nm": 0.46, "colour_CIELAB": {"L*": 80, "a*": 4, "b*": 3, "C*": 5}, "sunlight_absorbed_by_an_opaque_piece_percent": 34, "daylight_through_a_10_nm_film_percent": 24, "width_of_hyperbolic_range_eV": 0.0, "absorption_of_a_small_sphere_in_water_um2_per_um3": {"400 to 700 nm": 15, "700 to 1350 nm": 3.9}, "mean_interband_ε2_from_800_to_2500_nm": 46}, "ground_state": {"method": "r²SCAN", "program": "dft", "energy_above_hull_meV_per_atom": 93, "magnetic_order": "none"}, "notes_on_the_results": {"notes": ["The free electrons' plasma energy is 5.97 eV (6.5 across c and 4.7 along c). The plasmon is given for light polarised across c, where the crystal conducts best. That polarisation's ε₁ first rises through zero at 3.61 eV, but with an ε₂ of 13 that is too damped to count as a plasmon. The lowest zero that is sharp, or has little loss, is the plasmon at 16.65 eV.", "For light polarised across c, the ε₂ of the transitions between bands is already over 1 at 0.3 eV, the lowest energy that is looked at, so no onset is given. A clear window, in which it stays under 1 just above the plasmon, is looked for only where the plasmon lies under 5 eV.", "At 633 nm, by axis, ε is −13 + 18i across c and −1.3 + 20i along c. Depending on the polarisation, it reflects 68% across c and 55% along c, a contrast of 13 points.", "The absorption of a small sphere of it in water has no strong, clear peak between 0.5 and 5 eV, but rises to 56 μm² per μm³ by 5 eV. The sphere's plasmon needs ε₁ near −3.5 and a small ε₂.", "From 5.13 eV to 6.14 eV, ε₁ is negative for one polarisation and positive for another, and that is the widest of several such stretches. But to count as hyperbolic it has to be larger in size than ε₂ in both, and no such range is 0.05 eV wide. Within that stretch it comes nearest at 5.69 eV, where ε is −3.3 + 11i across c and 2.9 + 9.2i along c."]}, "run_times": {"this_property": ["r²SCAN single point with independent-particle optics (4 atoms, 896 k-points, 448-point k-mesh for the optics, 66 bands, k·p interpolation between the k-points): 44 s on 4 vCPUs (Intel Xeon)."]}}